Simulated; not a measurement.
{"formula": "LaCu(SO4)2", "space_group": "P-3m1", "property": "band gap under pressure", "method": {"name": "r²SCAN, from cells of slightly less and more volume with the shape and atoms relaxed, at 0 K", "program": "dft", "known_error": "In our tests of r²SCAN on nine mostly stiff crystals without moments, the gap's dE/d ln V was on average 1.0 eV from the measured one and its dE/dP 7 meV per GPa, though a soft crystal's error per GPa can be many times that."}, "notes": ["The remaining notes are on the crystal's structure and ground state.", "r²SCAN binds monovalent Cu in oxides too weakly against divalent Cu and the metal, by about 0.1 eV for each Cu atom in our test against measurement. So it makes Cu₂O unstable against CuO and Cu, though the real one is stable.", "r²SCAN puts Cu's and Ag's filled d levels too high, so such a compound's gap is typically 0.8 to 1.5 eV too narrow, and can close."], "caution": "Some of these results are doubtful; see the notes after them.", "values": {"gap_slope_with_pressure_meV_per_GPa": null, "gap_slope_with_log_volume_eV": null, "least_direct_gap_slope_with_log_volume_eV": null, "hydrostatic_bulk_modulus_GPa": 72.5}, "structure": {"cell": {"a": 5.161, "c": 7.092}, "sites": [["La", "1a", 0, 0, 0], ["Cu", "1b", 0, 0, 0.5], ["S", "2d", "1/3", "2/3", 0.2153], ["O", "2d", "1/3", "2/3", 0.0038], ["O", "6i", 0.1763, 0.8237, 0.2798]], "relaxed_in": "r²SCAN", "starting_structure": "a calculated one from the Alexandria database"}, "ground_state": {"method": "r²SCAN", "program": "dft", "energy_above_hull_meV_per_atom": 87, "band_gap_eV": 1.37, "magnetic_order": "none"}, "notes_on_the_results": {"notes": ["With 2% less and more volume (steps of 0.02 in ln V), and the shape and atoms relaxed, the pressure changes by +1.53 and −1.37 GPa, which is a bulk modulus of 72.5 GPa. Each 1% of volume changes a by 0.24% and c by 0.52%.", "The r²SCAN gap changes by +11 meV when squeezed and by −2 meV when stretched. Those make no single slope. The squeezed side alone gives a dE/d ln V of −0.56 eV and the stretched side −0.09, and neither counts as a result.", "The least direct gap changes by +12 meV when squeezed and by −2 meV when stretched. Those make no single slope. The squeezed side alone gives a dE/d ln V of −0.59 eV and the stretched side −0.12, and neither counts as a result.", "In this method a strain lowers the structure's energy, so it is mechanically unstable, and these results are for it with its symmetry kept."]}, "run_times": {"this_property": ["r²SCAN relaxation in a fixed cell, 7 runs (12 atoms, 288 k-points): from 7 s (2 steps) to 18 s (1 step) on 16 vCPUs, summing to 70 s.", "r²SCAN single point with band energies, 3 runs (12 atoms, 72 k-points, bands at 25 k-points): 9 to 10 s each on 4 vCPUs (Intel Xeon), summing to 29 s.", "Together these used 21 vCPU-minutes."]}}